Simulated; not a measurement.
{"formula": "PuTaN3", "space_group": "Pnma", "property": "refractive index and optical absorption", "method": {"name": "r²SCAN by independent particles, moved to HSE06's gap, without excitons, local fields, phonons or spin–orbit coupling", "program": "dft", "known_error": "We have no test on magnets, and in our tests on 54 other crystals with direct gaps over 1.2 eV, it missed the refractive index measured below the gap by 3% on average."}, "notes": ["Spin–orbit coupling, which is left out, splits a partly filled f shell, and may change the gap and this spectrum markedly.", "The onsets share the error of HSE06's gap. We have no test on such magnets, and in our tests on four magnetic dioxides of actinides HSE06 missed the measured gap by 0.3 eV on average.", "The remaining notes are on the crystal's structure and ground state.", "A partly filled 5f shell has several states in r²SCAN, and a calculation can end in one that is up to 0.1 eV per atom above the lowest, with another gap and another ranking of the magnetic orders.", "r²SCAN puts the filled 5f levels of plutonium too high and the empty ones too low, so the real gap may be much wider than r²SCAN's.", "r²SCAN can choose the wrong magnetic order, or give one to a crystal that really has none."], "caution": "Some of these results are doubtful; see the notes after them.", "structure": {"cell": {"a": 5.706, "b": 7.914, "c": 5.506}, "sites": [["Pu", "4c", 0.053, 0.25, 0.4937], ["Ta", "4a", 0, 0, 0], ["N", "4c", 0.4647, 0.25, 0.6001], ["N", "8d", 0.187, 0.5494, 0.6853]], "relaxed_in": "r²SCAN", "starting_structure": "a guess, made by putting other elements into another crystal's structure, and relaxing or resizing it with learned potentials"}, "values": {"refractive_index_at_long_wavelengths": 3.54, "electronic_permittivity": 12.5, "refractive_index_at_589_nm": 4.2, "refractive_index_at_589_nm_by_polarisation": {"along a": 4.13, "along b": 4.09, "along c": 4.39}, "birefringence_at_long_wavelengths": 0.185, "birefringence_at_589_nm": 0.322, "abbe_number": null, "onset_of_direct_absorption_at_1_per_μm_eV": 1.54, "onset_above_band_gap_eV": 0.1, "onset_of_direct_absorption_at_10_per_μm_eV": 1.84, "direct_absorption_at_589_nm_per_μm": 26, "efficiency_of_an_ideal_solar_cell_0.5_μm_thick_by_direct_absorption_percent": 29.8}, "ground_state": {"method": "r²SCAN", "program": "dft", "energy_above_hull_meV_per_atom": 0, "magnetic_order": "antiferromagnetic"}, "notes_on_the_results": {"notes": ["Every transition is moved up by 0.74 eV, which makes the least direct gap 1.44 eV, as in HSE06. That is also its band gap.", "The transition across r²SCAN's least direct gap is weak: its Kane energy 2|p|²/m is 0.38 eV, as a mean over polarisations (0.00 along a, 0.03 along b and 1.1 along c). The first transition at that point whose mean Kane energy is 1 eV or more lies 1.34 eV higher.", "Some polarisation reaches 1 per μm at 1.46 eV, and at 1.60 eV all of them do, a spread of 0.14 eV. By axis, it is first reached at 1.55 eV along a, 1.59 eV along b and 1.46 eV along c.", "Up to 8 eV, the mean ε₂, smoothed by 0.1 eV, has a peak of 12 at 3.2 eV.", "Light of 589 nm lies above the direct gap, so the index there is the real part of a complex one, which we haven't tested and which can change fast with the wavelength. The mean index doesn't rise from 656 nm to 486, where it is 4.61 and 3.84, so it has no Abbe number.", "Sunlight (AM1.5G) offers 31.3 mA/cm² above the band gap of 1.44 eV, of which a film 500 nm thick on a mirror, with no reflection at its front, absorbs 28.4. With only the radiative loss of a perfect absorber with that gap, a film's efficiency would be 29.8%. That is as uncertain as the absorption near the edge.", "The shift exceeds the gap that it corrects, so the strength of the absorption near the edge is uncertain. Where that absorption is strong, the index is uncertain too, even at long wavelengths. In a magnet one shift for all transitions is crude, and those within an ion's own shell, which colour many such crystals, are missing. With Pu, spin–orbit coupling could lower the edge by anything from almost nothing to about 1.2 eV, and no value from this spectrum is corrected for that. If p, d or f levels of Pu form a band edge, spin–orbit coupling mixes them, which can brighten a weak or forbidden transition, though not one that parity forbids, and can shrink the spread between polarisations. r²SCAN misplaces the f levels of Pu, so the transitions from or to them are unreliable.", "The order of its spins splits polarisations that the given structure makes alike, so the spread of the onsets is unsure, and the birefringence may owe something to that order.", "The remaining notes are on the crystal's structure and ground state.", "The ground state's moments on plutonium are the spins alone, without the orbital moments that spin–orbit coupling brings. The real moments on plutonium, and their order, may be quite different, or they may vanish.", "The ground state's band edges weren't searched for again with spin–orbit coupling, so its gap with that may be too wide."]}, "run_times": {"this_property": ["HSE06 single point with band energies, 2 runs (40 atoms, 18 k-points, bands at 8 k-points, spin-polarised): 22 to 24 min each on 32 vCPUs (Intel Xeon).", "PBEsol+U single point, 2 runs (40 atoms, 9 k-points, spin-polarised): 36 to 67 s each on 4 vCPUs (Intel Xeon).", "PBEsol+U search for the lowest filling of the orbitals (40 atoms, 9 k-points, spin-polarised, light settings): 5.7 min on 4 vCPUs (Intel Xeon).", "r²SCAN single point with independent-particle optics, 2 runs (40 atoms, 80 k-points, spin-polarised): 66 s (1 k-point for the optics, 186 empty bands) and 34 min (247 empty bands, k·p interpolation between the k-points) on 16 vCPUs (AMD EPYC).", "Together these used 34 vCPU-hours."]}}